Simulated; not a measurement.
{"formula": "SbAs3", "space_group": "Pmmn", "property": "band gap", "method": {"name": "HSE06, without phonons or spin–orbit coupling, but for the values that name the coupling", "program": "dft", "known_error": "In our tests HSE06 closed several narrow gaps, of up to 0.3 eV, and an optical one of 0.75 eV. A zero can also be false where the real crystal has a lower symmetry."}, "caution": "The crystal's structure or ground state is in some doubt; see the notes after the results.", "structure": {"origin_choice": 2, "cell": {"a": 5.695, "b": 7.642, "c": 4.488}, "sites": [["Sb", "2a", 0.25, 0.25, 0.0456], ["As", "2b", 0.25, 0.75, 0.0856], ["As", "4e", 0.25, 0.5062, 0.449]], "relaxed_in": "r²SCAN", "starting_structure": "a calculated one from the Alexandria database"}, "values": {"band_gap_eV": 0.0, "band_gap_with_spin_orbit_eV": 0.0}, "ground_state": {"method": "r²SCAN", "program": "dft", "energy_above_hull_meV_per_atom": 38, "band_gap_eV": 0.0, "band_gap_with_spin_orbit_eV": 0.0, "magnetic_order": "none"}, "notes_on_the_results": {"notes": ["The valence and conduction bands overlap, by at least 0.45 eV.", "When HSE06 is made self-consistent with spin–orbit coupling, any gap is still under 0.05 eV.", "The remaining notes are on the crystal's structure and ground state.", "Another structure of this formula, one from Alexandria in space group R-3m, whose strongest bonds, judged by their lengths, form layers, lies 21 meV per atom below the crystal."]}, "run_times": {"this_property": ["HSE06 single point with band energies (8 atoms, 90 k-points, bands at 12 k-points): 31 s on 16 vCPUs (Intel Xeon).", "HSE06+SOC single point with band energies (8 atoms, 90 k-points, bands at 3 k-points): 3.5 min on 32 vCPUs (Intel Xeon).", "Together these used 2.0 vCPU-hours."]}}